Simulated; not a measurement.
{"title": "Selective deposition: a molecule's loss from a full layer of SiMe₃(NMe₂) [(dimethylamino)trimethylsilane] on bare Mo(110), by H₂O [water]", "notation": "A star marks what is bound to the surface. Where an atom or a bond is called the face's, it may be the layer's.", "scope": "Only a few sorts of loss were searched, and “the by-product” is whatever leaves the layer. The co-reactant has to react within the layer. Any that splits elsewhere on the metal and diffuses in is left out. No other isomer of what leaves was searched.", "series": [{"series": "Selective deposition: a molecule's loss from a layer of SiMe₃(NMe₂) [(dimethylamino)trimethylsilane] on each surface, by H₂O [water]", "what_changes": "the surface"}, {"series": "Selective deposition: a molecule's loss from a layer of each inhibitor on bare Mo(110), by H₂O [water]", "what_changes": "the inhibitor"}, {"series": "Selective deposition: a molecule's loss from a layer of SiMe₃(NMe₂) [(dimethylamino)trimethylsilane] on bare Mo(110), by each co-reactant", "what_changes": "the co-reactant"}], "method": {"slab": "The slab was cut from the bulk crystal, with 4 atomic layers. The lowest 2 are held at the bulk's places. Its pattern was then repeated in a wider cell. It carries a layer of SiC₅H₁₄N from SiMe₃(NMe₂), held by C–Mo and N–Mo bonds (SiMe₃(NMe₂) → SiC₅H₁₄N* + ½ H₂), with 3 in the cell, or 2.0 per nm². Learned potentials proposed that packing, and it's full by our own criterion. For each sort of loss up to three molecules were tried, from the half that the potential finds better held (or the nearest pairs, for a disulfide), and the easiest is given. A weaker one may go sooner, and the last ones later. For this record DFT relaxed all but the 44 held atoms of the slab's 151 (Mo₈₈Si₃C₁₅H₄₂N₃), in a periodic cell of 12.96 by 13.34 Å at 117° (1.54 nm²) that is 27.5 Å high.", "dft": "Plane-wave PAW DFT, with a cutoff of 540 eV (around which the plane waves fade out), a 2×2 mesh of k-points shifted from Γ by 0.5 and 0.5 of a step, Gaussian smearing of 0.2 eV and a dipole correction. Each gas is one molecule in a box, at the same cutoff. Structures were converged on r²SCAN+rVV10's own forces, to 0.03 eV/Å unless a doubt says otherwise, by our optimiser, in which a learned potential only chooses the next point. Each energy is then a single point with a search for lower electronic states, magnetic ones included. The values in optB88-vdW, rev-vdW-DF2 and RPBE are such single points on r²SCAN+rVV10's structures, and not those methods' own minima or saddles. RPBE has no dispersion term, so can put a state that dispersion binds, as it does a large adsorbed molecule, far too high.", "search_for_poses": "The bound state is the lowest unreacted one that the searches for reactions met, so only places near the reacting sites were tried.", "search_for_reactions": "The sorts of reaction were chosen by rule, from the molecule's groups and the face's sites. Each was searched with the potential PET-MAD (PET-MAD-S 1.6, learned from r²SCAN without spin), with D3(BJ) added, from many docked starts at a few sites of each kind, by climbing from half-made bonds and by driving them. DFT followed the likeliest paths of the likeliest sorts, going by their tops and by how firmly their products are held. A product is its own path's, and a lower one may lie at another site. A saddle has a negative curvature in DFT, and was followed down on both sides. No barrier was searched for between the gas, the bound state and a path's own start. A lower path, or another reaction altogether, may exist.", "warnings": "The optimiser's points go through the program's interface for dynamics, which can warn of a trajectory's energy whenever the search jumps to an unrelated structure. A real change of electronic state at a given structure shows against its single point, and is then listed as a doubt.", "states": "All of these are r²SCAN+rVV10's, unless a key names another method. An atom's number is its place in the cell, and a bonded neighbour is any atom within about 1.3 times the sum of the covalent radii, which at a saddle can be a mere contact. Energies count from the surface before the step, with any arriving gas far away. An imaginary wavenumber is from DFT's curvature along a direction that the optimiser's model gave, so its size is a lower limit. Where a molecule has no bound empty level, its LUMO is a state of its box. A d band's centre is taken from 10 eV below the Fermi level to 5 eV above. The dipole is the whole cell's, and is positive where its positive end is on top. Lists of vibrations hold the other atoms still, and so can give a smaller imaginary one. Positions are those of the molecule and the atoms that hold it, with the vacuum along +z."}, "known_errors": ["This method's transition states missed our check against measurements: r²SCAN+rVV10 put 18 of 19, mostly of small molecules on silicon and metals, lower against the gas than experiments do, and was off by 0.38 eV on average (76% of their mean size, or 3.7 decades in a rate at 250 °C), and rev-vdW-DF2 by 0.30 eV (59%). A second check judged r²SCAN+rVV10's mean errors by pass marks that we fixed beforehand. Its measurements are mostly of small molecules, and its desorptions mostly of weakly bound ones, near 200 K. The 55 free-energy barriers to desorption from metals were 22% off, mostly too high, which passes, but is no better than guessing one value for all (rev-vdW-DF2 was 30% off, mostly too low, and misses). Without Au and Ag r²SCAN+rVV10's error is 32%, which would miss. The 31 on bare oxides and graphite were 18% off, which passes (rev-vdW-DF2 was 29% off, and misses). The 20 prefactors of desorption were 1.5 decades off, mostly too high, which only just passes, but is no better than guessing one value for all. The 16 free-energy barriers to a first reaction on metals were 26% off, mostly too low, which misses (rev-vdW-DF2 was 26% off, mostly too low, and misses). The 14 free-energy barriers to a layer's decomposition on metals were 51% off, mostly too high, which misses, and is no better than guessing one value for all (rev-vdW-DF2 was 50% off, and misses). The worst was four times too high, in a perfect layer that left its fragments no free site, and 3 more layers gave no value. The 10 chances that a precursor reacts at a collision were 4.2 decades off, too high in 8, which misses, and is no better than guessing one value for all (rev-vdW-DF2 was 4.0 decades off, too high in 8, and misses). About half of those references are our estimates from the dose that saturates a face, whereas the calculation is for its best site. The 12 chances that H₂ or CH₄ reacts at a collision with a metal were 1.6 decades off, too high in 12, which passes (rev-vdW-DF2 was 1.0 decades off, too high in 10, and passes). The 43 full layers' densities were 27% off, which misses. On metals the outcome was right for 42 of 43 molecules that react on heating, and 18 of 27 that leave whole, which misses. Another 5 of its slowest cases hadn't ended. No rate was checked for a precursor of Mo, Ru or Hf, on a native oxide, or for any precursor on a layer.", "Outside the rates, energies are electronic ones, extrapolated to no smearing, with no zero-point, thermal or entropy terms and no spin–orbit coupling. They hold for this slab and coverage, and the slab's size wasn't varied for this case.", "The layer is one small, perfect patch, and its neighbours' rearranging adds noise to every energy. A molecule beside a gap, a step or an earlier loss may go much sooner. One that has made further bonds to the face or to its neighbours, which this layer leaves out, may go much later.", "These are calculated steps on ideal slabs, and no forecast of whether or where a film grows, even where the methods agree. A rule that we built on such steps called 22 of 50 published cases of selective deposition rightly (44%), where always saying “no selectivity” gets 25."], "doubts": ["Some of these results are doubtful; see the notes after them."], "binding": {"value": {"quantity": "adsorption energy, which is negative where it binds. With its sign turned it's the barrier to desorption, if none lies in the way of adsorption", "eV": {"r²SCAN+rVV10": -0.4, "optB88-vdW": -0.3, "rev-vdW-DF2": -0.28, "RPBE": 0.31}, "agreement": "The slab's 3 methods with dispersion agree on the sign, and span 0.12 eV, or 30% of r²SCAN+rVV10's value. RPBE, without dispersion, has the opposite sign to r²SCAN+rVV10."}, "held_by": "1 bond between its O and the face's Mo", "shortest_distances_Å": {"its O to the face's Mo": 2.45}, "its_most_stretched_bond": "O–H, by 3%", "states": {"the surface alone": {"bonded_neighbours_Å": {"Mo74": "10 Mo at 2.64 to 3.18"}, "bader_charges_e": {"Mo74": 0.01}, "work_function_eV": 2.84, "d_band_centres_from_the_fermi_level_eV": {"Mo74": -0.36}, "dipole_e_Å": 1.72}, "the free molecule": {"bonded_neighbours_Å": {"O152": "H153 0.96, H154 0.96", "H153": "O152 0.96"}, "bader_charges_e": {"O152": -1.13, "H153": 0.57}, "homo_lumo_gap_eV": {"r²SCAN+rVV10": 7.22}}, "the bound molecule": {"bonded_neighbours_Å": {"Mo74": "O152 2.45, 10 Mo at 2.64 to 3.16", "O152": "H154 0.97, H153 0.99, Mo74 2.45", "H153": "O152 0.99"}, "bader_charges_e": {"Mo74": 0.11, "O152": -1.21, "H153": 0.53, "sum over the atoms from the gas": -0.11}, "work_function_eV": 2.82, "dipole_e_Å": 1.74}}, "vibrations": {"method": "r²SCAN+rVV10, harmonic, with imaginary wavenumbers written as negative", "moving_atoms": "H5O", "zero_point_energy_less_the_reactants_eV": 0.06, "wavenumbers_per_cm": [3575, 3184, 3005, 2642, 2500, 1548, 1055, 1013, 964, 946, 912, 906, 594, 465, 252, 183, 159, 103]}, "positions_Å": "Mo74 0.73 5.40 12.61; O152 0.86 5.89 15.01; H153 1.63 6.41 14.66; H154 0.13 6.54 14.96"}, "reactions": [{"sort": "the group's replacement by the co-reactant", "equation": "C₅H₁₄NSi* + H₂O → SiMe₃(NMe₂) + OH*", "reacting_bonds": {"where_the_path's_search_began": "at a Mo atom bonded to one C and ten Mo, for the second molecule that was tried", "bonds_to_form": ["H153–C111"], "bonds_to_break": ["O152–H153"], "pairs_that_the_search_drew_together": ["O152–Mo85"], "bonds_free_to_break_or_stay": ["C111–Mo80", "C111–Mo85", "N123–Mo81"]}, "outcome": "One saddle was found on the path. The product has a lower form, which a learned potential found and DFT relaxed, and the way to it wasn't calculated.", "values": [{"quantity": "barrier, from the bound molecule to the highest saddle", "eV": {"r²SCAN+rVV10": 0.58, "optB88-vdW": 0.45, "rev-vdW-DF2": 0.52, "RPBE": 0.41}, "agreement": "The slab's 3 methods with dispersion span 0.13 eV, or 22% of r²SCAN+rVV10's value."}, {"quantity": "energy of the highest saddle, from the reactants apart", "eV": {"r²SCAN+rVV10": 0.18, "optB88-vdW": 0.16, "rev-vdW-DF2": 0.24, "RPBE": 0.72}, "agreement": "The slab's 3 methods with dispersion agree on the sign, and span 0.08 eV, or 44% of r²SCAN+rVV10's value. RPBE, without dispersion, has the same sign as r²SCAN+rVV10."}, {"quantity": "reaction energy with all the products on the surface, from the reactants apart", "eV": {"r²SCAN+rVV10": -0.75, "optB88-vdW": -0.81, "rev-vdW-DF2": -0.65, "RPBE": -0.19}, "agreement": "The slab's 3 methods with dispersion agree on the sign, and span 0.16 eV, or 21% of r²SCAN+rVV10's value. RPBE, without dispersion, has the same sign as r²SCAN+rVV10."}, {"quantity": "reaction energy with the by-product in the gas, from the reactants apart", "eV": {"r²SCAN+rVV10": 0.45, "optB88-vdW": 0.39, "rev-vdW-DF2": 0.39, "RPBE": -1.1}, "agreement": "The slab's 3 methods with dispersion agree on the sign, and span 0.06 eV, or 13% of r²SCAN+rVV10's value. RPBE, without dispersion, has the opposite sign to r²SCAN+rVV10."}, {"quantity": "the same, with the product in its settled form", "eV": {"r²SCAN+rVV10": -0.12, "optB88-vdW": -0.07, "rev-vdW-DF2": -0.11, "RPBE": -1.49}, "agreement": "The slab's 3 methods with dispersion agree on the sign, and span 0.05 eV, or 42% of r²SCAN+rVV10's value. RPBE, without dispersion, has the same sign as r²SCAN+rVV10."}, {"quantity": "desorption energy of the by-product, which includes the surface's relaxation afterwards, with no barrier searched for", "eV": {"r²SCAN+rVV10": 1.2, "optB88-vdW": 1.19, "rev-vdW-DF2": 1.04, "RPBE": -0.91}, "agreement": "The slab's 3 methods with dispersion agree on the sign, and span 0.16 eV, or 13% of r²SCAN+rVV10's value. RPBE, without dispersion, has the opposite sign to r²SCAN+rVV10."}], "states": [{"state": "the path's start", "is": "a minimum", "energy_eV": -0.4, "lengths_Å": {"H153–C111": 3.33, "O152–H153": 0.99, "O152–Mo85": 4.03, "C111–Mo80": 2.2, "C111–Mo85": 4.11, "N123–Mo81": 2.43}, "bonded_neighbours_Å": {"Mo80": "C111 2.20, 10 Mo at 2.62 to 3.19, Si110 3.10", "Mo81": "N123 2.43, 10 Mo at 2.68 to 3.19", "Mo85": "10 Mo at 2.65 to 3.16", "C111": "H112 1.12, H113 1.12, Si110 1.90, Mo80 2.20, Mo75 2.61", "N123": "C122 1.47, C124 1.48, Si110 1.83, Mo81 2.43", "O152": "H154 0.97, H153 0.99, Mo74 2.45", "H153": "O152 0.99"}, "bader_charges_e": {"Mo80": 0.21, "Mo81": 0.16, "Mo85": -0.03, "C111": -1.19, "N123": -1.44, "O152": -1.21, "H153": 0.53, "sum over the atoms from the gas": -0.11}, "work_function_eV": 2.82, "dipole_e_Å": 1.74, "other_bonds_since_the_reactants": "Mo74–O152 and Mo75–C111 formed, and Mo80–H113 parted"}, {"state": "the saddle", "is": "a saddle", "energy_eV": 0.18, "lengths_Å": {"H153–C111": 1.45, "O152–H153": 1.18, "O152–Mo85": 3.26, "C111–Mo80": 2.44, "C111–Mo85": 3.78, "N123–Mo81": 2.46}, "angles_deg": {"O152–H153–C111": 170, "Mo80–C111–H153": 82, "Mo85–C111–H153": 56}, "imaginary_wavenumber_per_cm": 1109, "bonded_neighbours_Å": {"Mo80": "H113 2.16, C111 2.44, 10 Mo at 2.73 to 3.18", "Mo81": "N123 2.46, 10 Mo at 2.72 to 3.17", "Mo85": "10 Mo at 2.61 to 3.16", "C111": "H112 1.10, H113 1.12, Si110 1.84, Mo80 2.44", "N123": "C122 1.48, C124 1.48, Si110 1.82, Mo81 2.46", "O152": "H154 0.96, H153 1.18, Mo74 2.15", "H153": "O152 1.18"}, "bader_charges_e": {"Mo80": 0.16, "Mo81": 0.15, "Mo85": -0.01, "C111": -1.26, "N123": -1.43, "O152": -1.21, "H153": 0.51}, "work_function_eV": 2.8, "dipole_e_Å": 1.75, "other_bonds_since_the_reactants": "Mo74–O152 formed"}, {"state": "the path's end", "is": "a minimum", "energy_eV": -0.75, "lengths_Å": {"H153–C111": 1.09, "O152–H153": 2.38, "O152–Mo85": 3.59, "C111–Mo80": 3.16, "C111–Mo85": 4.33, "N123–Mo81": 2.49}, "bonded_neighbours_Å": {"Mo80": "10 Mo at 2.63 to 3.17", "Mo81": "N123 2.49, 10 Mo at 2.71 to 3.17", "Mo85": "10 Mo at 2.64 to 3.17", "C111": "H153 1.09, H112 1.10, H113 1.11, Si110 1.86", "N123": "C122 1.48, C124 1.48, Si110 1.81, Mo81 2.49", "O152": "H154 0.96, Mo74 1.99", "H153": "C111 1.09"}, "bader_charges_e": {"Mo80": -0.03, "Mo81": 0.15, "Mo85": 0.02, "C111": -0.81, "N123": -1.44, "O152": -1.18, "H153": 0.07}, "work_function_eV": 2.78, "dipole_e_Å": 1.77, "other_bonds_since_the_reactants": "Mo74–O152 formed"}, {"state": "the surface after the step", "is": "a minimum", "lengths_Å": {"O152–Mo85": 3.6}, "bonded_neighbours_Å": {"Mo80": "10 Mo at 2.64 to 3.16", "Mo81": "10 Mo at 2.65 to 3.14", "Mo85": "10 Mo at 2.63 to 3.16", "O152": "H154 0.96, Mo74 1.96"}, "bader_charges_e": {"Mo80": -0.07, "Mo81": -0.09, "Mo85": -0.05, "O152": -1.16}, "work_function_eV": 3.23, "dipole_e_Å": 1.4, "other_bonds_since_the_reactants": "Mo74–O152 formed"}, {"state": "the leaving gas", "is": "a molecule of SiC₅H₁₅N", "lengths_Å": {"H153–C111": 1.09}, "bonded_neighbours_Å": {"C111": "H113 1.09, H153 1.09, H112 1.09, Si110 1.88", "N123": "C124 1.45, C122 1.45, Si110 1.73", "H153": "C111 1.09"}, "bader_charges_e": {"C111": -0.72, "N123": -1.51, "H153": -0.01}, "homo_lumo_gap_eV": {"r²SCAN+rVV10": 4.75}}, {"state": "the settled product", "bonded_neighbours_Å": {"Mo80": "O152 2.22, 10 Mo at 2.66 to 3.14", "Mo81": "10 Mo at 2.64 to 3.15", "Mo85": "10 Mo at 2.63 to 3.13", "O152": "H154 0.96, Mo70 2.15, Mo80 2.22, Mo74 2.24"}, "bader_charges_e": {"Mo80": 0.14, "Mo81": -0.09, "Mo85": -0.06, "O152": -1.28}, "work_function_eV": 3.05, "dipole_e_Å": 1.55}], "vibrations_at_its_top": {"method": "r²SCAN+rVV10, harmonic, with imaginary wavenumbers written as negative", "moving_atoms": "C5H16NOSi", "zero_point_energy_less_the_reactants_eV": -0.06, "wavenumbers_per_cm": [3760, 3100, 3091, 3085, 3080, 3039, 3008, 3001, 3000, 2990, 2968, 2920, 2914, 2912, 2662, 1532, 1481, 1475, 1459, 1451, 1448, 1440, 1431, 1425, 1411, 1396, 1330, 1265, 1259, 1227, 1199, 1160, 1114, 1095, 1027, 917, 910, 886, 838, 809, 758, 737, 720, 684, 666, 661, 629, 587, 471, 436, 377, 362, 359, 346, 334, 319, 310, 252, 244, 221, 208, 193, 180, 156, 141, 133, 124, 99, 64, 55, 42, -1111]}, "positions_Å": {"the saddle": "Mo74 0.77 5.40 12.68; Mo80 3.04 3.25 12.70; Mo81 2.66 0.54 12.74; Mo85 0.36 2.69 12.55; Si110 2.27 2.01 16.00; C111 3.01 3.45 15.13; H112 3.39 4.21 15.83; H113 3.96 3.11 14.64; C114 0.40 2.00 16.06; H115 0.07 2.96 16.46; H116 0.02 1.21 16.71; H117 -0.08 1.87 15.07; C118 2.80 1.97 17.81; H119 2.48 1.07 18.34; H120 2.33 2.82 18.31; H121 3.88 2.09 17.94; C122 4.30 0.32 15.53; N123 2.87 0.50 15.19; C124 2.15 -0.69 15.71; H125 4.90 1.16 15.16; H126 4.67 -0.60 15.08; H127 4.45 0.25 16.62; H128 1.10 -0.63 15.46; H129 2.27 -0.78 16.80; H130 2.57 -1.59 15.24; O152 0.92 5.01 14.79; H153 1.89 4.33 14.84; H154 0.99 5.79 15.34", "the surface after the step": "Mo74 0.77 5.39 12.82; Mo80 3.06 3.22 12.58; Mo81 2.66 0.54 12.60; Mo85 0.39 2.71 12.57; O152 0.83 5.53 14.77; H154 0.22 6.16 15.18"}}], "rates": {"about": "Rates are by transition-state theory, from each named method's energies on r²SCAN+rVV10's structures, with a value for each temperature. The spread is the range of the methods' logarithms. rev-vdW-DF2 and optB88-vdW are close kin, so their agreement shows little. Gases are ideal, with their translation, rigid rotation, symmetry number and spin. Calculated vibrations are r²SCAN+rVV10's harmonic ones, of the whole molecule and of the surface's light atoms that it engages. A small imaginary one counts as real, and any under 50 cm⁻¹ is raised to that. Every site is taken to cover 0.2 nm², to match the calculated one, to ignore its neighbours and to trap each molecule that strikes it while it's empty. Desorption follows from that by detailed balance. “At once” marks a constant over kT/h, about 10¹³ s⁻¹, where this theory fails and no spread is given. A reaction's rate is how fast an unreacted site is converted for good, if that were its only reaction. A layer's group that leaves as a molecule counts as lost only once it's in the gas. The rate includes the wait for a molecule, so it can't exceed the collisions, and methods that all reach that limit may still differ on the barrier. Tunnelling, other conformers and a weakly bound molecule's free gliding are left out, so the spread isn't the whole error. These are single steps on an ideal face, and not rates of growth.", "celsius": [150, 250, 350, 450], "gas_pressure_Pa": 10, "log10_collisions_with_a_site_per_second": [4.8, 4.7, 4.7, 4.7], "the_whole_molecule": {"vibrations": "calculated", "entropy_of_adsorption_J_per_mol_K_at_250_C_and_1_bar": -136, "desorption": {"log10_prefactor_per_second_at_250_C": 15.6, "arrhenius_activation_energy_eV_at_250_C": {"r²SCAN+rVV10": 0.32}, "log10_rate_constant_per_second": {"r²SCAN+rVV10": [11.8, 12.5, 13.0, "at once"], "rev-vdW-DF2": ["at once", "at once", "at once", "at once"], "optB88-vdW": ["at once", "at once", "at once", "at once"]}}, "log10_share_of_sites_taken_if_it_did_not_react": {"r²SCAN+rVV10": [-7.0, -7.8, -8.3, -8.7], "rev-vdW-DF2": [-8.4, -8.9, -9.2, -9.5], "optB88-vdW": [-8.2, -8.8, -9.2, -9.4], "spread": [1.4, 1.1, 0.9, 0.8]}}, "reactions": [{"equation": "C₅H₁₄NSi* + H₂O → SiMe₃(NMe₂) + OH*", "vibrations": "calculated", "over_its_transition_state_from_the_bound_molecule": {"log10_prefactor_per_second_at_250_C": 12.7, "arrhenius_activation_energy_eV_at_250_C": {"r²SCAN+rVV10": 0.47, "rev-vdW-DF2": 0.41, "optB88-vdW": 0.35}, "log10_rate_constant_per_second": {"r²SCAN+rVV10": [7.1, 8.1, 8.9, 9.4], "rev-vdW-DF2": [7.7, 8.7, 9.3, 9.8], "optB88-vdW": [8.6, 9.3, 9.9, 10.3], "spread": [1.5, 1.2, 1.0, 0.9]}}, "log10_reverse_rate_constant_per_second": {"r²SCAN+rVV10": [2.4, 4.2, 5.5, 6.4], "rev-vdW-DF2": [2.9, 4.6, 5.8, 6.7], "optB88-vdW": [1.9, 3.9, 5.2, 6.1], "spread": [1.0, 0.7, 0.6, 0.6]}, "desorption_of_its_by_product": {"log10_prefactor_per_second_at_250_C": 19.0, "arrhenius_activation_energy_eV_at_250_C": {"r²SCAN+rVV10": 1.16, "rev-vdW-DF2": 1.01, "optB88-vdW": 1.16}, "log10_rate_constant_per_second": {"r²SCAN+rVV10": [5.1, 7.8, 9.6, 10.8], "rev-vdW-DF2": [7.0, 9.3, 10.8, 11.9], "optB88-vdW": [5.1, 7.8, 9.6, 10.9], "spread": [1.9, 1.5, 1.2, 1.1]}}, "log10_chance_that_a_colliding_molecule_reacts_before_it_leaves": {"r²SCAN+rVV10": [-4.7, -4.4, -4.1, -3.9], "rev-vdW-DF2": [-5.4, -5.0, -4.6, -4.3], "optB88-vdW": [-4.5, -4.2, -4.0, -3.8], "spread": [0.9, 0.8, 0.6, 0.5]}, "log10_rate_per_site_per_second": {"r²SCAN+rVV10": [0.1, 0.3, 0.6, 0.7], "rev-vdW-DF2": [-0.6, -0.2, 0.1, 0.3], "optB88-vdW": [0.3, 0.5, 0.7, 0.9], "spread": [0.9, 0.7, 0.6, 0.6]}}]}, "notes_on_the_results": {"doubts": ["The layer is crowded, in that its weakest molecule gains 0.4 eV less than a lone one in r²SCAN+rVV10. Any one molecule's loss can relieve that, so a fast loss may only thin the layer.", "The face has rearranged under the bound molecule, in that 1 of its Mo–H and 1 of its Mo–C bonds parted. The binding includes that, and no barrier to it was searched for."]}, "run_times": ["r²SCAN+rVV10 relaxation, with the learned potential PET-MAD choosing the steps, 7 runs (132 to 154 atoms): 264 to 701 s each on 16 vCPUs (AMD EPYC).", "r²SCAN+rVV10 single point, with a search for lower electronic states, 10 runs (132 to 154 atoms): 1,172 to 2,840 s each on 16 vCPUs (AMD EPYC, Intel Xeon).", "r²SCAN+rVV10 relaxation of a molecule in the DFT code, with the learned potential PET-MAD choosing the steps, 2 runs (3 to 22 atoms): 14 to 110 s each on 8 vCPUs (AMD EPYC, Intel Xeon).", "r²SCAN+rVV10 single point of a molecule in the DFT code, with a search for lower electronic states, 2 runs (3 to 22 atoms): 15 to 77 s each on 8 vCPUs (AMD EPYC, Intel Xeon).", "search for the step's paths with the learned potential PET-MAD and D3(BJ) (154 atoms): 5,317 s on 32 vCPUs (AMD EPYC).", "r²SCAN+rVV10 search for saddles and their ends in the DFT code, with the learned potential PET-MAD choosing the steps (154 atoms): 6,305 s on 16 vCPUs (AMD EPYC).", "anneals by molecular dynamics, and relaxations with a learned potential, and not DFT (132 atoms): 61 s on one shared H100.", "rev-vdW-DF2 single point, with a search for lower electronic states, 2 runs (132 to 151 atoms): 781 to 1,148 s each on 16 vCPUs (AMD EPYC).", "optB88-vdW single point, with a search for lower electronic states, 2 runs (132 to 151 atoms): 547 to 808 s each on 16 vCPUs (AMD EPYC).", "RPBE single point, with a search for lower electronic states, 2 runs (132 to 151 atoms): 497 to 575 s each on 16 vCPUs (AMD EPYC).", "rev-vdW-DF2 single point of a molecule in the DFT code, with a search for lower electronic states, 2 runs (3 to 22 atoms): 9 to 41 s each on 8 vCPUs (AMD EPYC, Intel Xeon).", "optB88-vdW single point of a molecule in the DFT code, with a search for lower electronic states, 2 runs (3 to 22 atoms): 16 to 53 s each on 8 vCPUs (AMD EPYC, Intel Xeon).", "RPBE single point of a molecule in the DFT code, with a search for lower electronic states, 2 runs (3 to 22 atoms): 6 to 36 s each on 8 vCPUs (AMD EPYC, Intel Xeon).", "rev-vdW-DF2 single points on 4 structures in the DFT code, with a search for lower electronic states (154 atoms): 3,147 s on 16 vCPUs (Intel Xeon).", "optB88-vdW single points on 4 structures in the DFT code, with a search for lower electronic states (154 atoms): 4,408 s on 16 vCPUs (Intel Xeon).", "RPBE single points on 4 structures in the DFT code, with a search for lower electronic states (154 atoms): 3,323 s on 16 vCPUs (Intel Xeon).", "r²SCAN+rVV10 force constants by finite differences in the DFT code, 9 runs (132 to 154 atoms): 1,041 to 14,776 s each on 16 vCPUs (AMD EPYC, Intel Xeon).", "r²SCAN+rVV10 force constants by finite differences in the DFT code, 2 runs (3 to 22 atoms): 57 to 3,541 s each on 8 vCPUs (AMD EPYC, Intel Xeon)."]}